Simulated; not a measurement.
{"formula": "Co4As3P", "space_group": "Pm", "property": "magnetic ground state among collinear orders", "method": {"name": "r²SCAN", "program": "dft", "known_error": "On metals of V to Ni other than oxides and halides in our tests, it told rightly whether a magnet has a net moment or is an antiferromagnet in 82 of 96, made strong magnets' net moments 14% too large on average, and gave moments to 13 of 22 that have no magnetic order. Its competing phases and elements may have used any of our builds. Put on one zero, their energies agreed within 0.13 meV per atom in nine of ten, but about one magnetic run in fifty ended in another state."}, "notes": ["The moments are spins alone, and a site's is that within a sphere whose radius is about 0.4 of its atom's shortest bond.", "A label such as Co1 counts that element's sites, in the structure's order.", "The polarisation is averaged over about 0.1 eV.", "Moments that are too large can reverse the polarisation's sign, as they do in iron.", "r²SCAN puts the magnetic metals Cr, Fe and Co too low in energy beside many of their compounds, so one that has been made can seem unstable, most of all where that element is among its competing phases.", "In our tests r²SCAN made most magnetic metals' net moments too large, a few by over half. A weak moment can be several times too large, and even a large one may not be real."], "caution": "Some of these results are doubtful; see the notes after them.", "structure": {"cell": {"a": 5.175, "b": 3.402, "c": 5.79, "beta": 90.08}, "sites": [["Co", "1a", 0, 0, 0], ["Co", "1a", 0.483, 0, 0.9156], ["Co", "1b", 0.4911, 0.5, 0.4884], ["Co", "1b", 1.0008, 0.5, 0.3891], ["As", "1a", 0.1919, 0, 0.6125], ["As", "1a", 0.6914, 0, 0.2817], ["As", "1b", 0.7871, 0.5, 0.7859], ["P", "1b", 0.2888, 0.5, 0.1144]], "relaxed_in": "r²SCAN", "starting_structure": "a calculated one from the Open Quantum Materials Database"}, "values": {"magnetic_order": "ferromagnetic", "kind_of_order_is_decided_in_this_method": true, "net_moment_μB_per_formula_unit": 1.29, "magnetisation_T": 0.15, "site_moments_μB": {"Co1": 0.41, "Co2": 0.34, "Co3": 0.35, "Co4": 0.32}, "spin_polarisation_at_fermi_level_percent": 48, "list_of_orders": [{"order": "parallel spins", "energy_meV_per_magnetic_atom": 0}, {"order": "spins opposed in none of the Co1–Co2 pairs at 2.55 Å, half of the Co1–Co4 pairs at 2.82 Å, half of the Co2–Co3 pairs at 3.00 Å and all of the Co1–Co1 pairs at 5.79 Å", "energy_meV_per_magnetic_atom": 11.5}, {"order": "spins opposed in none of the Co1–Co2 pairs at 2.55 Å, half of the Co1–Co4 pairs at 2.82 Å, half of the Co2–Co3 pairs at 3.00 Å and none of the Co1–Co1 pairs at 5.79 Å", "energy_meV_per_magnetic_atom": 11.8}, {"order": "spins opposed in all of the Co1–Co2 pairs at 2.55 Å, none of the Co1–Co4 pairs at 2.82 Å, none of the Co2–Co3 pairs at 3.00 Å and none of the Co1–Co1 pairs at 5.79 Å", "energy_meV_per_magnetic_atom": 13.6}]}, "ground_state": {"method": "r²SCAN", "program": "dft", "energy_above_hull_meV_per_atom": 69}, "notes_on_the_results": {"notes": ["By their coarse meshes of k-points, the list's energies can be several meV off.", "This is the lowest state found from 33 collinear starts. The list's distances and energies, per Co, are from rougher runs with fewer k-points, on the structure relaxed from parallel spins. With the two compared states relaxed and with the full k-points, the best other state lies 10.6 meV per Co higher. The list leaves out further states, from +12.1 up."]}}